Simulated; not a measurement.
{"title": "C₂H₄(g) → C₂H₄*, at neighbouring atoms of two dimers in one row (bare Ge and bare Ge) on Si(001)-2×1", "sort": "addition to dangling bonds", "process": "epitaxy on Si from the vapour, or its doping, pretreatment or contamination", "equation": "C₂H₄(g) → C₂H₄*", "surface": "Si(001)-2×1: rows of dimers, eight to a cell. It is clean. The site is neighbouring atoms of two dimers in one row (Ge and Ge), which are bare. In the equation, * marks a group on the surface.", "molecules": ["ethylene"], "series": [{"series": "addition to dangling bonds, as the reaction changes (crystal: Si; face: (001)-2×1; cover of the other sites: none; at neighbouring atoms of two dimers in one row (bare Ge and bare Ge))", "what_changes": "the reaction", "here": "C₂H₄(g) → C₂H₄*"}, {"series": "addition to dangling bonds, as the site's atoms change (reaction: C₂H₄(g) → C₂H₄*; crystal: Si; face: (001)-2×1; cover of the other sites: none; site: neighbouring atoms of two dimers in one row)", "what_changes": "the site's atoms", "here": "at neighbouring atoms of two dimers in one row (bare Ge and bare Ge)"}, {"series": "addition to dangling bonds, as the site changes (reaction: C₂H₄(g) → C₂H₄*; crystal: Si; face: (001)-2×1; cover of the other sites: none; site's atoms: Ge and Ge)", "what_changes": "the site", "here": "at neighbouring atoms of two dimers in one row (bare Ge and bare Ge)"}], "method": {"slab": "The slab has 7 atomic layers, and was built at the bulk's r²SCAN+rVV10 lattice constants. Its lowest two layers are held, as is the underside's ending of H. The top's reconstruction and cover were chosen, and weren't tested against others. For this record DFT relaxed all but the 64 held atoms of the slab's 144 (Ge₂Si₁₁₀H₃₂), in a periodic cell of 15.37 by 15.37 Å at 90° (2.36 nm²) that is 25 Å high.", "dft": "Plane-wave PAW DFT in our DFT code, with a cutoff of 510 eV (around which the plane waves fade out), the single k-point (0.25, 0.25), Gaussian smearing of 0.02 eV and a dipole correction. Each gas is one molecule in a box, at the same cutoff. Structures were converged on r²SCAN+rVV10's own forces, to 0.03 eV/Å unless a doubt says otherwise, by our optimiser, in which a learned potential only chooses the next point. Each energy is then a single point with a search for lower electronic states, magnetic ones included. The values in HSE06-D3(BJ), rev-vdW-DF2 and RPBE are such single points on r²SCAN+rVV10's structures, and not those methods' own minima or saddles. RPBE has no dispersion term, so can put a state that dispersion binds, as it does a large adsorbed molecule, far too high.", "search": "Paths were searched with the potential PET-MAD (PET-MAD-S 1.6, learned from r²SCAN without spin), with D3(BJ) added. From 1 choice of reacting atoms it relaxed 106 poses with the bonds half made, tried to climb from 12 of them to saddles, and drove the bonds from 10 other starts, and found 9 paths, repeats included. One of the lowest paths was then tried in DFT. Each saddle has a negative curvature in DFT, and was followed down on both sides. A lower path, or another reaction altogether, may exist. Any barrier between the gas and the path's start wasn't searched for in DFT.", "zero_point_terms": "They are harmonic, from the vibrations of 13 atoms at and around the reacting bonds, with all the others held. Each is for r²SCAN+rVV10's own states, and needn't suit a method whose value is between others.", "warnings": "The optimiser's points go through the program's interface for dynamics, which can warn of a trajectory's energy whenever the search jumps to an unrelated structure. A real change of electronic state at a given structure shows against its single point, and is then listed as a doubt."}, "known_errors": ["This sort of step missed our check against measurements. Against the measured activation energy of acetylene's sticking on Si(001), with zero-point terms added and the lowest of our mechanisms, r²SCAN+rVV10 was 0.50 eV too low (311% of its size). On the same structures the error was 0.48 eV (302%) in HSE06-D3(BJ), 0.41 eV (255%) in rev-vdW-DF2, 0.01 eV (6%) in RPBE. An apparent activation energy of sticking is only a rough measure of the saddle's energy from the gas.", "In 94 random steps of this kind, a second search with two to four times the tries found a path more than 0.1 eV lower, or one with no barrier, in 6, where barriers averaged 1.0 eV. Six slower ones hadn't ended, and neither search can find a mechanism that wasn't among its routes.", "On our structures, mostly of non-metals, VASP's single points repeated 133 of r²SCAN+rVV10's barriers to 0.008 eV on average (1% of their mean size), and 159 reaction energies to 0.012 eV (1%). A finer k-mesh moved such values by under 0.01 eV on average (under 1%), and by 0.17 eV at most.", "Energies are electronic ones, extrapolated to no smearing, with no zero-point, thermal or entropy terms and no spin–orbit coupling. They hold for this slab and coverage, and the slab's size wasn't varied for this case."], "doubts": ["Some of these results are doubtful; see the notes after them."], "reacting_bonds": {"site_and_mechanism": "one C atom bonds to each site", "bonds_to_form": ["C145–Ge11", "C146–Ge15"]}, "outcome": "One saddle was found on the path.", "values": [{"quantity": "barrier", "definition": "The energy of the saddle less that of the path's start.", "eV": {"r²SCAN+rVV10": 0.24, "HSE06-D3(BJ)": 0.32, "rev-vdW-DF2": 0.21, "RPBE": 0.17}, "agreement": "The slab's 3 methods with dispersion span 0.11 eV, or 46% of r²SCAN+rVV10's value.", "zero_point_term_to_add_eV": {"r²SCAN+rVV10": -0.02}}, {"quantity": "saddle's energy from the gas", "definition": "The energy of the saddle less that of the reactants apart. It's negative where the saddle lies below the gas's level.", "eV": {"r²SCAN+rVV10": -0.47, "HSE06-D3(BJ)": -0.43, "rev-vdW-DF2": -0.38, "RPBE": 0.11}, "agreement": "The slab's 3 methods with dispersion agree on the sign, and span 0.09 eV, or 19% of r²SCAN+rVV10's value. RPBE, without dispersion, has the opposite sign to r²SCAN+rVV10.", "zero_point_term_to_add_eV": {"r²SCAN+rVV10": 0.05}}, {"quantity": "reverse barrier", "definition": "The energy of the saddle less that of the path's end.", "eV": {"r²SCAN+rVV10": 0.97, "HSE06-D3(BJ)": 0.98, "rev-vdW-DF2": 0.55, "RPBE": 0.53}, "agreement": "The slab's 3 methods with dispersion span 0.43 eV, or 44% of r²SCAN+rVV10's value.", "zero_point_term_to_add_eV": {"r²SCAN+rVV10": -0.05}}, {"quantity": "adsorption energy", "definition": "The energy of the path's start less that of the reactants apart. It's negative where the gas binds, before it reacts. Only places near the reacting sites were searched.", "eV": {"r²SCAN+rVV10": -0.71, "HSE06-D3(BJ)": -0.75, "rev-vdW-DF2": -0.59, "RPBE": -0.06}, "agreement": "The slab's 3 methods with dispersion agree on the sign, and span 0.16 eV, or 23% of r²SCAN+rVV10's value. RPBE, without dispersion, has the same sign as r²SCAN+rVV10.", "zero_point_term_to_add_eV": {"r²SCAN+rVV10": 0.07}}, {"quantity": "reaction energy", "definition": "The energy of the path's end less that of the reactants apart. It's negative where the step releases energy. The product is the minimum in which this path ends, relaxed again from a start with unpaired spins, and may not be the lowest.", "eV": {"r²SCAN+rVV10": -1.44, "HSE06-D3(BJ)": -1.41, "rev-vdW-DF2": -0.92, "RPBE": -0.42}, "agreement": "The slab's 3 methods with dispersion agree on the sign, and span 0.52 eV, or 36% of r²SCAN+rVV10's value. RPBE, without dispersion, has the same sign as r²SCAN+rVV10.", "zero_point_term_to_add_eV": {"r²SCAN+rVV10": 0.1}}], "rate_constants": {"about": "log₁₀ of rates in s⁻¹ over one saddle at one site, by harmonic transition-state theory. Each takes its method's energies, and r²SCAN+rVV10's quantum vibrations of the atoms that the zero-point terms cover, with those under 50 cm⁻¹ raised to that. The spread is that of the methods with dispersion. It isn't the whole error, since tunnelling, other paths, anharmonic motion and the other atoms' entropy are left out. None is given where a barrier is too low for the theory, or from a molecule that the method binds by under 3kT. They haven't been checked against measurements, and aren't rates of growth or etching.", "tables": [{"of": "From the gas over the saddle. It's for a free site and an ideal gas at 1 Torr, and holds while adsorbed molecules mostly desorb again. None is given where they would mostly fill the site.", "rates": [{"celsius": 400, "log10_per_second": {"r²SCAN+rVV10": 4.7, "HSE06-D3(BJ)": 4.4, "rev-vdW-DF2": 4.0, "RPBE": 0.4}, "spread_in_decades": 0.7}, {"celsius": 600, "log10_per_second": {"r²SCAN+rVV10": 4.1, "HSE06-D3(BJ)": 3.9, "rev-vdW-DF2": 3.6, "RPBE": 0.8}, "spread_in_decades": 0.5}, {"celsius": 800, "log10_per_second": {"r²SCAN+rVV10": 3.8, "HSE06-D3(BJ)": 3.6, "rev-vdW-DF2": 3.4, "RPBE": 1.1}, "spread_in_decades": 0.4}, {"celsius": 1000, "log10_per_second": {"r²SCAN+rVV10": 3.6, "HSE06-D3(BJ)": 3.4, "rev-vdW-DF2": 3.2, "RPBE": 1.3}, "spread_in_decades": 0.4}]}, {"of": "From the path's start over the saddle. The molecule can desorb instead, so this doesn't rank gases by how readily they react.", "rates": [{"celsius": 400, "log10_per_second": {"r²SCAN+rVV10": 10.7, "HSE06-D3(BJ)": 10.1, "rev-vdW-DF2": 10.9, "RPBE": null}, "spread_in_decades": 0.8}, {"celsius": 600, "log10_per_second": {"r²SCAN+rVV10": 11.1, "HSE06-D3(BJ)": 10.6, "rev-vdW-DF2": 11.2, "RPBE": null}, "spread_in_decades": 0.6}, {"celsius": 800, "log10_per_second": {"r²SCAN+rVV10": 11.3, "HSE06-D3(BJ)": 11.0, "rev-vdW-DF2": 11.5, "RPBE": null}, "spread_in_decades": 0.5}, {"celsius": 1000, "log10_per_second": {"r²SCAN+rVV10": 11.5, "HSE06-D3(BJ)": 11.2, "rev-vdW-DF2": 11.6, "RPBE": null}, "spread_in_decades": 0.4}]}, {"of": "Backwards from the path's end over the saddle.", "rates": [{"celsius": 400, "log10_per_second": {"r²SCAN+rVV10": 6.8, "HSE06-D3(BJ)": 6.7, "rev-vdW-DF2": 9.9, "RPBE": 10.1}, "spread_in_decades": 3.2}, {"celsius": 600, "log10_per_second": {"r²SCAN+rVV10": 8.5, "HSE06-D3(BJ)": 8.4, "rev-vdW-DF2": 10.9, "RPBE": 11.0}, "spread_in_decades": 2.5}, {"celsius": 800, "log10_per_second": {"r²SCAN+rVV10": 9.5, "HSE06-D3(BJ)": 9.5, "rev-vdW-DF2": 11.5, "RPBE": 11.6}, "spread_in_decades": 2.0}, {"celsius": 1000, "log10_per_second": {"r²SCAN+rVV10": 10.2, "HSE06-D3(BJ)": 10.2, "rev-vdW-DF2": 11.9, "RPBE": 12.0}, "spread_in_decades": 1.7}]}]}, "notes": ["HSE06-D3(BJ)'s values are less sure, since the program warned of the surface before the step, the path's start, the saddle and the path's end (dispersion reference change)."], "states": {"about": "All of these are r²SCAN+rVV10's, unless a key names another method. An atom's number is its place in the cell, and a bonded neighbour is any atom within about 1.3 times the sum of the covalent radii, which at a saddle can be a mere contact. Energies count from the surface before the step, with any arriving gas far away. An imaginary wavenumber is from DFT's curvature along a direction that the optimiser's model gave, so its size is a lower limit. Stiff vibrations are the harmonic ones above 1300 cm⁻¹, of the atoms around the reacting bonds alone. Bader's charges are left out where their basins were doubtful, and on a slab with covalent bonds between like atoms, where their signs can mislead. Löwdin's are on another scale, and are too positive by the electrons that their orbitals miss, as their mean shows. Atoms' moments are Hirshfeld's. A slab's gap and edges are those of the whole thin slab at its k-points, surface states and underside included, so they aren't the material's own. Those points omit Γ, so they can overstate even the slab's gap, and serve only to compare states. Where a molecule has no bound empty level, its LUMO is a state of its box. The dipole is the whole cell's, and is positive where its positive end is on top.", "in_order": [{"state": "the surface before the step", "is": "a minimum", "bonded_neighbours_Å": {"Ge11": "Si27 2.38, Si23 2.38, Si12 2.41", "Ge15": "Si16 2.45, Si27 2.46, Si31 2.46"}, "loewdin_charges_e": {"Ge11": 0.17, "Ge15": -0.16, "mean of all atoms": 0.04}, "gap_eV": {"r²SCAN+rVV10": 0.61, "HSE06-D3(BJ)": 0.99}, "band_edges_from_the_vacuum_eV": {"r²SCAN+rVV10": {"highest_filled": -5.33, "lowest_empty": -4.73}, "HSE06-D3(BJ)": {"highest_filled": -5.49, "lowest_empty": -4.51}}, "dipole_e_Å": -0.3}, {"state": "the arriving gas", "is": "a molecule of C₂H₄", "stiff_vibrations_per_cm": [1384, 1472, 1683, 3119, 3139, 3196, 3226], "bonded_neighbours_Å": {"C145": "H147 1.08, H148 1.08, C146 1.32", "C146": "H150 1.08, H149 1.08, C145 1.32"}, "loewdin_charges_e": {"C145": -0.29, "C146": -0.29, "mean of all atoms": 0.04}, "homo_lumo_gap_eV": {"r²SCAN+rVV10": 6.24, "HSE06-D3(BJ)": 7.1}}, {"state": "the path's start", "is": "a minimum", "energy_eV": -0.71, "lengths_Å": {"C145–Ge11": 2.43, "C146–Ge15": 3.64}, "stiff_vibrations_per_cm": [1330, 1451, 1582, 3119, 3121, 3206, 3230], "bonded_neighbours_Å": {"Ge11": "Si27 2.42, Si23 2.42, Si12 2.48, C145 2.43, C146 2.44", "Ge15": "Si16 2.43, Si31 2.45, Si27 2.45", "C145": "H148 1.08, H147 1.08, C146 1.36, Ge11 2.43", "C146": "H150 1.08, H149 1.08, C145 1.36, Ge11 2.44"}, "loewdin_charges_e": {"Ge11": 0.18, "Ge15": -0.22, "C145": -0.23, "C146": -0.23, "mean of all atoms": 0.04}, "gap_eV": {"r²SCAN+rVV10": 0.63, "HSE06-D3(BJ)": 1.01}, "dipole_e_Å": 0.04, "other_bonds_since_the_reactants": "Ge11–C146 formed"}, {"state": "the saddle", "is": "a saddle", "energy_eV": -0.47, "lengths_Å": {"C145–Ge11": 2.27, "C146–Ge15": 3.0}, "imaginary_wavenumber_per_cm": 102, "stiff_vibrations_per_cm": [1446, 1534, 3068, 3146, 3162, 3246], "bonded_neighbours_Å": {"Ge11": "C145 2.27, Si27 2.38, Si23 2.42, Si12 2.49", "Ge15": "Si27 2.40, Si16 2.43, Si31 2.46", "C145": "H148 1.09, H147 1.09, C146 1.38, Ge11 2.27", "C146": "H150 1.08, H149 1.08, C145 1.38"}, "loewdin_charges_e": {"Ge11": 0.19, "Ge15": -0.17, "C145": -0.38, "C146": -0.2, "mean of all atoms": 0.04}, "gap_eV": {"r²SCAN+rVV10": 0.6, "HSE06-D3(BJ)": 0.97}, "dipole_e_Å": 0.05}, {"state": "the path's end", "is": "a minimum", "energy_eV": -1.44, "lengths_Å": {"C145–Ge11": 2.03, "C146–Ge15": 2.04}, "stiff_vibrations_per_cm": [1432, 1440, 3021, 3040, 3081, 3103], "bonded_neighbours_Å": {"Ge11": "C145 2.03, Si27 2.37, Si23 2.44, Si12 2.45", "Ge15": "C146 2.04, Si27 2.37, Si16 2.44, Si31 2.45", "C145": "H147 1.09, H148 1.09, C146 1.54, Ge11 2.03", "C146": "H149 1.09, H150 1.09, C145 1.54, Ge15 2.04"}, "loewdin_charges_e": {"Ge11": 0.18, "Ge15": 0.18, "C145": -0.45, "C146": -0.45, "mean of all atoms": 0.04}, "moments_muB": {"cell": 0.0, "Si16": -0.56, "Si12": 0.56}, "gap_eV": {"r²SCAN+rVV10": 0.52, "HSE06-D3(BJ)": 0.87}, "dipole_e_Å": 0.02}]}, "structures": {"about": "Positions in Å of the reacting groups and the atoms that hold them, with the vacuum along +z. The slab is periodic in its plane, so two bonded atoms may be printed a cell apart. The minima and saddles are r²SCAN+rVV10's.", "the path's start": "Ge11 8.55 7.69 14.81; Si12 10.97 7.69 15.35; Ge15 8.27 11.55 15.36; Si16 10.56 11.52 14.54; Si23 7.80 5.63 13.76; Si27 7.79 9.74 13.78; Si31 7.78 13.36 13.80; C145 7.50 6.99 16.89; C146 7.52 8.35 16.92; H147 8.33 6.39 17.25; H148 6.60 6.45 16.59; H149 8.38 8.89 17.31; H150 6.65 8.93 16.65", "the saddle": "Ge11 8.53 7.75 14.85; Si12 10.97 7.71 15.34; Ge15 8.30 11.44 15.25; Si16 10.62 11.49 14.53; Si23 7.80 5.69 13.82; Si27 7.80 9.69 13.68; Si31 7.76 13.37 13.83; C145 7.55 8.05 16.87; C146 7.61 9.36 17.30; H147 8.27 7.35 17.29; H148 6.57 7.65 16.61; H149 8.47 9.74 17.83; H150 6.74 10.01 17.26", "the path's end": "Ge11 8.33 7.86 15.02; Si12 10.79 7.75 14.96; Ge15 8.42 11.28 15.03; Si16 10.85 11.52 14.90; Si23 7.77 5.76 13.91; Si27 7.83 9.59 13.48; Si31 7.75 13.35 13.90; C145 7.54 8.84 16.60; C146 7.92 10.32 16.75; H147 7.79 8.30 17.52; H148 6.46 8.73 16.44; H149 8.80 10.44 17.38; H150 7.10 10.87 17.23"}, "notes_on_the_results": {"doubts": ["A further relaxation, which began with an unpaired electron on each lone dangling bond, lowered the path's end by 0.13 eV in r²SCAN+rVV10, and the values use that form. The way to it wasn't calculated, and any other state with two such bonds may be too high by about as much."]}, "run_times": ["relaxations with the learned potential PET-MAD and D3(BJ) (144 atoms): 35 s on 8 vCPUs (Intel Xeon).", "r²SCAN+rVV10 relaxation in our DFT code, with the learned potential PET-MAD choosing the steps, 5 runs (144 to 152 atoms): 72 to 228 s each on 16 vCPUs (AMD EPYC, Intel Xeon).", "r²SCAN+rVV10 single point in our DFT code, with a search for lower electronic states, 7 runs (144 to 150 atoms): 112 to 405 s each on 16 vCPUs (AMD EPYC, Intel Xeon).", "search for the step's paths with the learned potential PET-MAD and D3(BJ) (150 atoms): 1,586 s on 16 vCPUs (AMD EPYC).", "r²SCAN+rVV10 relaxation of a molecule in our DFT code, with the learned potential PET-MAD choosing the steps (6 atoms): 15 s on 8 vCPUs (AMD EPYC).", "r²SCAN+rVV10 single point of a molecule in our DFT code, with a search for lower electronic states (6 atoms): 28 s on 8 vCPUs (AMD EPYC).", "r²SCAN+rVV10 search for saddles and their ends in our DFT code, with the learned potential PET-MAD choosing the steps (150 atoms): 801 s on 16 vCPUs (AMD EPYC).", "rev-vdW-DF2 single point of a molecule in our DFT code, with a search for lower electronic states (6 atoms): 9 s on 8 vCPUs (AMD EPYC).", "RPBE single point of a molecule in our DFT code, with a search for lower electronic states (6 atoms): 5 s on 8 vCPUs (AMD EPYC).", "HSE06-D3(BJ) single point of a molecule in our DFT code, with a search for lower electronic states (6 atoms): 13 s on 8 vCPUs (AMD EPYC).", "rev-vdW-DF2 single point in our DFT code, with a search for lower electronic states (144 atoms): 73 s on 16 vCPUs (AMD EPYC).", "RPBE single point in our DFT code, with a search for lower electronic states (144 atoms): 47 s on 16 vCPUs (AMD EPYC).", "HSE06-D3(BJ) single point in our DFT code, with a search for lower electronic states (144 atoms): 20 s on one H200.", "rev-vdW-DF2 single points on 3 structures in our DFT code, with a search for lower electronic states (150 atoms): 1,689 s on 16 vCPUs (Intel Xeon).", "RPBE single points on 3 structures in our DFT code, with a search for lower electronic states (150 atoms): 218 s on 16 vCPUs (AMD EPYC).", "HSE06-D3(BJ) single points on 3 structures in our DFT code, with a search for lower electronic states (150 atoms): 4,149 s on 16 vCPUs (AMD EPYC 9755).", "r²SCAN+rVV10 force constants by finite differences in our DFT code, 4 runs (144 to 150 atoms): 375 to 3,687 s each on 16 vCPUs (AMD EPYC, Intel Xeon).", "r²SCAN+rVV10 force constants by finite differences in our DFT code (6 atoms): 66 s on 8 vCPUs (AMD EPYC)."]}